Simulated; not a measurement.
{"formula": "SrRuIrB2", "space_group": "I-4m2", "property": "Bader charges", "method": {"name": "r²SCAN, with Bader's analysis of the density", "program": "our DFT code", "known_error": "In our tests on over 100 crystals, our DFT code's and VASP's mean charges of an element differed by 0.01 e in the median, and by about 0.3 e at most, in perchlorates, where our DFT code's match a calculation with all the electrons."}, "notes": ["A Bader charge is not an oxidation state: in a salt it's usually smaller, and in an alloy it also counts how the atoms share the space.", "Our own script averages the atoms' charges, and gives any maximum of the density on a bond between two like atoms of a non-metal or metalloid to those atoms.", "Electrons between the atoms, as in an electride, count as an atom's unless the density has a maximum there.", "The values leave out spin–orbit coupling."], "values": {"mean_charges_e": {"Sr": 1.43, "Ru": -0.31, "Ir": -0.81, "B": -0.16}, "mean_basin_volumes_Å3": {"Sr": 19.2, "Ru": 19.0, "Ir": 21.6, "B": 11.9}}, "structure": {"cell": {"a": 3.995, "c": 10.458}, "sites": [["Sr", "2a", 0, 0, 0], ["Ru", "2c", 0, 0.5, 0.25], ["Ir", "2d", 0, 0.5, 0.75], ["B", "4e", 0, 0, 0.3107]], "relaxed_in": "r²SCAN", "starting_structure": "a calculated one from the Alexandria database"}, "ground_state": {"method": "r²SCAN", "program": "our DFT code", "energy_above_hull_meV_per_atom": 18, "magnetic_order": "none"}, "run_times": {"this_property": ["Our DFT code, r²SCAN single point with Bader charges (5 atoms, 1,125 k-points): 18 s on 4 vCPUs (AMD EPYC)."]}}